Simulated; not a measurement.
{"formula": "Ba8PdN2", "space_group": "C2/m", "property": "magnetic moments under pressure", "method": {"name": "r²SCAN+rVV10, from cells of slightly less and more volume with the shape and atoms relaxed, at 0 K", "program": "dft", "known_error": "In our tests of r²SCAN on three strongly magnetic metals, the net moment's fall with pressure was within 12% of the measured one in two of them, but three times too small in YFe₂, and in 29 crystals whose d ln m/d ln V was 1 or more, another meta-GGA found no magnetic order in half, and typically differed by a factor of two in the rest."}, "notes": ["Its molecules, chains or layers are only weakly bound to one another, so the modulus, and any slope per GPa, is rough.", "The remaining notes are on the crystal's structure and ground state.", "r²SCAN+rVV10 can give a metal moments that are too large, or that the real one lacks, and can choose the wrong order."], "caution": "The crystal's structure or ground state is in some doubt; see the notes after the results.", "values": {"log_moment_slope_with_log_volume": -0.76, "hydrostatic_bulk_modulus_GPa": 7.2}, "structure": {"cell": {"a": 14.414, "b": 10.537, "c": 7.31, "beta": 89.63}, "sites": [["Ba", "4i", 0.1735, 0, 0.2907], ["Ba", "4i", 0.3605, 0, 0.7289], ["Ba", "8j", 0.1141, 0.1879, 0.7595], ["Pd", "2a", 0, 0, 0], ["N", "4i", 0.1988, 0, 0.6285]], "relaxed_in": "r²SCAN+rVV10", "starting_structure": "a calculated one from the Alexandria database"}, "ground_state": {"method": "r²SCAN+rVV10", "program": "dft", "energy_above_hull_meV_per_atom": null, "magnetic_order": "ferromagnetic", "kind_of_order_is_decided_in_this_method": false}, "notes_on_the_results": {"notes": ["With 2% less and more volume (steps of 0.02 in ln V), and the shape and atoms relaxed, in the same magnetic order, the pressure changes by +0.15 and −0.14 GPa, which is a bulk modulus of 7.2 GPa. Each 1% of volume changes a by 0.14%, b by 0.57% and c by 0.29%, and the angles too.", "The integral of the spin density's size, which is 0.24 μB per atom, changes by +1.55% when squeezed and by −1.50% when stretched, so d ln m/d ln V is −0.76. The net moment changes by +0.090 and −0.104 μB per formula unit.", "The remaining notes are on the crystal's structure and ground state.", "The magnetic order is undecided, since no order with opposed spins was tried."]}, "run_times": {"this_property": ["r²SCAN+rVV10 relaxation in a fixed cell, 9 runs (11 atoms, 180 k-points, spin-polarised): from 80 s (3 steps) to 5.8 min (4 steps) on 16 vCPUs, summing to 26 min."]}}